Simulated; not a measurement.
{"formula": "BaSn2O3", "space_group": "C2/c", "property": "large polarons", "method": {"name": "r²SCAN, by Fröhlich's model and Feynman's solution of it, from the band masses, the Born charges and the vibrations at Γ", "program": "dft", "known_error": "In our tests on six simple semiconductors and halides, the electrons' coupling lay within 20% of the value that follows from measurements in five (listed by Devreese, arXiv:cond-mat/0004497) and was half of it in CuCl (whose measured phonon we took from memory), and holes, edges of d or f bands and compounds of Pb, Bi or Po weren't tested."}, "notes": ["Spin–orbit coupling is left out. Where the edge is made of the p, d or f levels of Sn, it can change a mass severalfold, and the other values change with the mass.", "Masses are in electron masses, at the polar phonons' energy from each band edge, and α is the Fröhlich coupling. The model leaves out short-range forces, which can trap a carrier whatever its α.", "Here k is in the reciprocal vectors of the cell that is given.", "The remaining notes are on the crystal's structure and ground state.", "The gap in r²SCAN is typically 20 to 30% too narrow, by our tests."], "caution": "Some of these results are doubtful; see the notes after them.", "values": {"electron_frohlich_coupling": null, "electron_polaron_binding_meV": null, "electron_polaron_mass_m_e": null, "hole_frohlich_coupling": null, "hole_polaron_binding_meV": null, "hole_polaron_mass_m_e": null, "mean_longitudinal_polar_phonon_meV": null}, "structure": {"cell": {"a": 5.691, "b": 10.82, "c": 8.151, "beta": 90.76}, "sites": [["Ba", "4e", 0, 0.0126, 0.25], ["Sn", "8f", 0.0064, 0.3239, 0.5066], ["O", "4e", 0, 0.6282, 0.25], ["O", "8f", 0.1342, 0.1419, 0.5191]], "relaxed_in": "r²SCAN", "starting_structure": "a calculated one from the Open Quantum Materials Database"}, "ground_state": {"method": "r²SCAN", "program": "dft", "energy_above_hull_meV_per_atom": 83, "magnetic_order": "none"}, "notes_on_the_results": {"notes": ["A polar vibration is so soft that the coupling depends on small errors in the forces. The lowest polar one lies at 34 cm⁻¹, and its kinetic energy is 57% O, 24% Ba and 19% Sn. Adding (2.5 meV)² to the square of each vibration's energy changes the coupling by more than our limit of 8%.", "ε∞ is 5.40 and ε₀ is 18.3, and 1/ε∞ − 1/ε₀, as a mean over directions, is 0.124. The longitudinal polar modes that screen most lie between 6 and 79 meV. One mean stands for them only roughly. Of all this, only ε∞ counts as a value.", "Electrons, at the zone-boundary point k = (0.5, 0.5, −0.5): the conductivity mass is 0.63, and α uses ⟨√m⟩² = 0.90. Summed over the polar modes, α is 2.90, and with a mean phonon of 28 meV the length √(ħ/2mω) is 12.3 Å. The polaron is bound by 84.3 meV, and its mass is 1.8. With the band's anisotropy, the coupling is taken to add to the polaron's mass as α = 4.33 would in a round band. By direction and band, the masses run from about 0.31 to 17 or more, so one mass stands for them only roughly. None of these numbers for the electrons counts as a value, since they rest on that soft vibration.", "Holes, at a point near k = (0.16, 0.05, 0.02): the conductivity mass is 0.72, and α uses ⟨√m⟩² = 0.94. Summed over the polar modes, α is 3.11, and with a mean phonon of 27 meV the length √(ħ/2mω) is 12.2 Å. The polaron is bound by 87.7 meV, and its mass is 1.8. With the band's anisotropy, the coupling is taken to add to the polaron's mass as α = 3.97 would in a round band. By direction and band, the masses run from about 0.31 to 2.3 or more, so one mass stands for them only roughly. None of these numbers for the holes counts as a value, since they rest on that soft vibration.", "With so narrow a calculated gap, ε∞ and a light band's mass can be far off, and the polarons' values with them."]}, "run_times": {"this_property": ["r²SCAN DFPT Γ-point phonons, permittivity and Born charges with their ground state (12 atoms, 60 k-points, 960-point k-mesh for the field's response in a reduced basis): 12 min on 16 vCPUs (Intel Xeon).", "r²SCAN single point with band energies, 2 runs (12 atoms, 45 k-points): 11 s (bands at 189 k-points) and 23 s (bands at 393 k-points) on 16 vCPUs (AMD EPYC).", "Together these used 3.4 vCPU-hours."]}}